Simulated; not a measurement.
{"formula": "LaIrI", "space_group": "P-3m1", "property": "Mössbauer parameters", "of": {"nucleus": "193Ir"}, "method": {"name": "r²SCAN+rVV10", "program": "dft", "known_error": "These runs use's own PAW data, which differ from the ground state's."}, "notes": ["Spin–orbit coupling is left out, which can move the gradients at and beside Ir and I. In our tests it moved some heavy elements' by next to nothing, and Bi's in Bi₂Se₃ by over half."], "structure": {"cell": {"a": 4.368, "c": 11.534}, "sites": [["La", "2c", 0, 0, 0.1652], ["Ir", "2d", "1/3", "2/3", 0.0029], ["I", "2d", "1/3", "2/3", 0.6463]], "relaxed_in": "r²SCAN+rVV10", "starting_structure": "a calculated one from the Alexandria database"}, "values": {"sites": {"Ir": {"isomer_shift_mm_per_s": 2.27, "quadrupole_splitting_mm_per_s": 2.34, "Vzz_1e21_V_per_m2": 15.2, "asymmetry": 0, "Vzz_axis": "along c"}}}, "ground_state": {"method": "r²SCAN+rVV10", "program": "dft", "energy_above_hull_meV_per_atom": 0, "magnetic_order": "none"}, "notes_on_the_results": {"notes": ["The parameters are for atoms at rest. Velocities are for the γ ray of 73 keV. The splitting has the sign of eQVzz, for the ground level's tabulated quadrupole moment Q of +751 mb (Stone, IAEA, INDC(NDS)-0833, 2021).", "By Löwdin's projections in the DFT code, Ir's d orbitals hold 8.03 electrons, and dxy + dx²−y² − (dxz + dyz)/2 − dz² is −0.33, with z along the axis of Vzz. These counts move charge from anions to cations, so they compare only between sites with like neighbours, and to about 0.03 electron. A positive imbalance makes Vzz more positive, but uneven p orbitals, which aren't counted, often outweigh it.", "The isomer shift is against Ir metal, from the density at the nucleus by a straight line that is fitted to the measured shifts of 7 sites. So few sites make the known error itself unsure, and five of them are complex ions, which we calculated in salts of our own choice."]}, "run_times": {"this_property": ["r²SCAN+rVV10 single point with electric field gradients (6 atoms, 2,541 k-points): 47 s on 4 vCPUs (Intel Xeon).", "r²SCAN+rVV10 single point with electric field gradients on a coarser k-mesh as a check (6 atoms, 1,125 k-points): 36 s on 4 vCPUs (Intel Xeon).", "r²SCAN+rVV10 single point (6 atoms, 605 k-points): 36 s on 4 vCPUs (Intel Xeon).", "Together these used 7.9 vCPU-minutes."]}}